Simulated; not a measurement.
{"formula": "Ag2CdGeTeSe3", "space_group": "Cm", "property": "relaxed structure and formation energy", "method": {"name": "r²SCAN+rVV10", "program": "dft", "known_error": "On compounds with a large volume per atom in our tests, it missed measured formation enthalpies by 0.06 eV per atom and volumes by 1.7% on average. Its competing phases and elements may have used any of our builds. Put on one zero, their energies agreed within 0.13 meV per atom in nine of ten, but about one magnetic run in fifty ended in another state."}, "notes": ["A learned potential took the relaxation's first steps, and DFT finished it. No distortion of lower symmetry was looked for, except any that an order of spins or orbitals brings, so the crystal may be unstable against one.", "The values with spin–orbit coupling rest on a further run, with no atom moved. All the others leave it out.", "The hull is built from a list of measured and predicted phases of these elements, in the same method. Most of those were relaxed by a learned potential and then loosely by DFT, which in a few left the potential's cell as it was.", "In our tests the cohesive energies of 22 transition metals missed by 0.4 eV per atom on average, and a compound carries its elements' errors in proportion.", "A label such as Se1 counts that element's sites, in the structure's order.", "The formation energy is relative to fcc Ag, hcp Cd, diamond Ge, trigonal Te and trigonal Se.", "Our list of phases has no other structure of this formula, so none was compared.", "r²SCAN+rVV10 puts Cu's and Ag's filled d levels too high, so such a compound's gap is typically 0.6 to 1.1 eV too narrow, and can close."], "caution": "Some of these results are doubtful; see the notes after them.", "structure": {"cell": {"a": 8.529, "b": 8.358, "c": 7.38, "beta": 124.12}, "sites": [["Ag", "4b", 0, 0.2287, 0], ["Cd", "2a", 0.4705, 0, 0.4801], ["Ge", "2a", 0.9653, 0, 0.4816], ["Te", "2a", 0.3313, 0, 0.7476], ["Se", "2a", 0.8499, 0, 0.7087], ["Se", "4b", 0.3644, 0.2721, 0.2451]], "relaxed_in": "r²SCAN+rVV10", "before_relaxation": {"source": "a calculated one from the Open Quantum Materials Database", "space_group": "Cm", "cell": {"a": 8.69, "b": 8.541, "c": 7.524, "beta": 124.55}, "sites": [["Ag", "4b", 0, 0.2379, 0], ["Cd", "2a", 0.4968, 0, 0.4815], ["Ge", "2a", 0.9799, 0, 0.4813], ["Te", "2a", 0.3473, 0, 0.7382], ["Se", "2a", 0.8754, 0, 0.7199], ["Se", "4b", 0.3694, 0.2716, 0.245]]}}, "values": {"formation_energy_eV_per_atom": -0.289, "energy_above_hull_meV_per_atom": 40, "cohesive_energy_eV_per_atom": 3.08, "band_gap_eV": 0.18, "gap_is_direct": true, "least_direct_gap_eV": 0.18, "density_g_per_cm3": 5.84, "volume_Å3_per_atom": 27.22, "magnetic_order": "none", "formation_energy_with_spin_orbit_eV_per_atom": -0.285, "band_gap_with_spin_orbit_eV": 0.13, "least_direct_gap_with_spin_orbit_eV": 0.13, "dimensions_of_bonding": 3, "is_polar": true, "nearest_neighbours_Å": {"Ge–Se": 2.37, "Ge–Te": 2.59, "Ag–Se": 2.6, "Cd–Se": 2.68}, "neighbours": {"Ag": "3 Se (1 at 2.60, 1 at 2.61 and 1 at 2.64 Å) and 1 Te at 2.77 Å [AgSe₃Te tetrahedron, angles 102 to 121°]", "Cd": "3 Se (1 at 2.68 and 2 at 2.69 Å) and 1 Te at 2.82 Å [CdSe₃Te tetrahedron, angles 105 to 115°]", "Ge": "3 Se (1 at 2.37 and 2 at 2.39 Å) and 1 Te at 2.59 Å [GeSe₃Te tetrahedron, angles 105 to 113°]", "Te": "1 Ge at 2.59 Å, 2 Ag at 2.77 Å and 1 Cd at 2.82 Å", "Se1": "1 Ge at 2.37 Å, 2 Ag at 2.61 Å and 1 Cd at 2.68 Å", "Se2": "1 Ge at 2.39 Å, 2 Ag at 2.60 and 2.64 Å and 1 Cd at 2.69 Å"}, "shortest_distances_of_other_pairs_Å": {"Ag–Ag": 3.82}, "lowest_mixture_of_other_formulas": [{"formula": "Cd2GeSe4", "space_group": "I-4", "share_of_atoms": 0.438, "formation_energy_eV_per_atom": -0.551, "structure_is_by_analogy": true}, {"formula": "Ag2Te", "space_group": "P2_1/c", "share_of_atoms": 0.375, "formation_energy_eV_per_atom": -0.081, "structure_is_from": "the Materials Project"}, {"formula": "GeSe2", "space_group": "I-42d", "share_of_atoms": 0.188, "formation_energy_eV_per_atom": -0.301, "structure_is_from": "the Materials Project"}], "energy_above_that_mixture_meV_per_atom": 40}, "notes_on_the_results": {"notes": ["With a gap as narrow as this crystal's, r²SCAN+rVV10 can put the wrong valley lowest, as it does in Ge.", "Through its 1 Te and 3 Se, Ag shares corners with 4 Ag (Ag–Se/Te–Ag 94 to 110°), 4 Cd and 4 Ge. Through its 1 Te and 3 Se, Cd shares corners with 8 Ag and 4 Ge. Through its 1 Te and 3 Se, Ge shares corners with 8 Ag and 4 Cd.", "No moments survive from a start with parallel spins.", "The band gap is direct, at Γ.", "Spin–orbit coupling changes the gap by at most a third, and on average narrows the direct gaps by under a third of the least one, so the bands are taken not to be inverted by it."]}, "run_times": {"relaxation_and_ground_state": ["The learned potential PET-MAD, first guess at the structure, which DFT may not use (8 atoms): 16 s on 4 vCPUs (AMD EPYC).", "r²SCAN+rVV10 single point, 5 runs (8 atoms): from 14 s (60 k-points, light settings) to 48 s (180 k-points) on 4 vCPUs, summing to 2.0 min.", "r²SCAN+rVV10 single point (8 atoms, 256 k-points): 12 s on 16 vCPUs (AMD EPYC).", "r²SCAN+rVV10 relaxation (8 atoms, 100 k-points, 6 steps): 14 s on 16 vCPUs (AMD EPYC).", "r²SCAN+rVV10 single point with band energies (8 atoms, 96 k-points, bands at 194 k-points): 26 s on 16 vCPUs (Intel Xeon).", "r²SCAN+rVV10 single point with band energies, 2 runs (8 atoms, 96 k-points, bands at 5 k-points): 20 to 22 s each on 4 vCPUs (Intel Xeon).", "r²SCAN+rVV10+SOC single point with band energies, 2 runs (8 atoms, 60 k-points): 17 s (bands at 9 k-points) and 39 s (with a search for the band edges over many further k-points) on 16 vCPUs (AMD EPYC).", "Together these used 41 vCPU-minutes."]}}